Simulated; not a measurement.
{"formula": "Sr3In4Sn2", "space_group": "C2/m", "property": "Mössbauer parameters", "of": {"nucleus": "119Sn"}, "method": {"name": "r²SCAN", "program": "dft", "known_error": "In our tests its isomer shifts missed 27 measured ones by 0.12 mm/s on average, and its splittings were typically a quarter off, and too large for tin(II)."}, "notes": ["The parameters are for atoms at rest. Velocities are for the γ ray of 23.87 keV. The splitting has the sign of eQVzz, for the excited level's tabulated quadrupole moment Q of −132 mb (Stone, IAEA, INDC(NDS)-0833, 2021).", "The isomer shift is against CaSnO₃ or SnO₂, from the density at the nucleus by a straight line that is fitted to the measured shifts of 27 sites. How well it ranks similar crystals hasn't been tested.", "Spin–orbit coupling is left out, which can move the gradients at and beside In and Sn. In our tests it moved some heavy elements' by next to nothing, and Bi's in Bi₂Se₃ by over half."], "structure": {"cell": {"a": 12.585, "b": 4.835, "c": 9.601, "beta": 106.35}, "sites": [["Sr", "2a", 0, 0, 0], ["Sr", "4i", 0.3148, 0, 0.3517], ["In", "4i", 0.0021, 0, 0.3457], ["In", "4i", 0.2464, 0, 0.917], ["Sn", "4i", 0.387, 0, 0.7181]], "relaxed_in": "r²SCAN", "starting_structure": "a calculated one from the Alexandria database"}, "values": {"sites": {"Sn": {"isomer_shift_mm_per_s": 1.91, "quadrupole_splitting_mm_per_s": 1.52, "Vzz_1e21_V_per_m2": -18.0, "asymmetry": 0.33, "Vzz_axis": "at 84° to its shortest bond (to In)"}}}, "ground_state": {"method": "r²SCAN", "program": "dft", "energy_above_hull_meV_per_atom": 27, "magnetic_order": "none"}, "notes_on_the_results": {"notes": ["By Löwdin's projections, Sn's valence shell holds 1.26 s and 2.97 p electrons, of which the p orbital along the axis of Vzz holds 1.19 electrons, and the two across it 0.89 each on average. These counts move charge from anions to cations, so they compare only between sites with like neighbours, and to about 0.03 electron. In our tests such counts followed large changes of a gradient, but not always those of about 10%. In a few test crystals an s electron was worth about +3.6 mm/s of shift, and a p electron −0.4."]}, "run_times": {"this_property": ["r²SCAN single point with electric field gradients, 2 runs (9 atoms): 19 s (768 k-points) and 31 s (1,512 k-points) on 16 vCPUs (AMD EPYC).", "r²SCAN single point (9 atoms, 375 k-points): 16 s on 16 vCPUs (AMD EPYC).", "Together these used 18 vCPU-minutes."]}}